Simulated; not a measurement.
{"formula": "RbBO2", "space_group": "R-3c", "property": "relaxed structure and ground state", "method": {"name": "vdW-DF3-opt2", "program": "VASP 6.6.1", "in_general": "The crystal is relaxed with density functional theory in VASP, a plane-wave PAW code, using vdW-DF3-opt2, a nonlocal van der Waals functional, with spin. DFT starts from a learned potential's guess (PET-MAD or PET-OMat) where that lies near the starting structure, and from the starting structure too where the guess goes far. A few collinear magnetic orders are tried wherever a moment survives, and the relaxation keeps the starting symmetry unless such an order lowers it. All this is at 0 K, for perfectly ordered crystals, without zero-point energy, spin–orbit coupling or a Hubbard U. VASP gives the energies, forces and stresses, and our own optimiser moves the atoms and the cell, with the stress corrected for the finite cutoff."}, "values": {"volume_Å3_per_atom": 15.79, "density_g_per_cm3": 3.37, "formation_energy_eV_per_atom": -2.413, "band_gap_eV": 3.95, "least_direct_gap_eV": 3.95, "magnetic_order": "none"}, "structure": {"cell": {"a": 13.188, "c": 7.55}, "sites": [["Rb", "18e", 0.4392, 0, 0.25], ["B", "18e", 0.1101, 0, 0.25], ["O", "18e", 0.2103, 0, 0.25], ["O", "18e", 0.8946, 0, 0.25]], "relaxed_in": "vdW-DF3-opt2", "starting_structure": "a measured one from the Crystallography Open Database", "before_relaxation": {"space_group": "R-3c", "cell": {"a": 13.157, "c": 7.743}, "sites": [["Rb", "18e", 0.4382, 0, 0.25], ["B", "18e", 0.1092, 0, 0.25], ["O", "18e", 0.2091, 0, 0.25], ["O", "18e", 0.8954, 0, 0.25]]}}, "measured": ["Measured at an unlisted temperature: a = 13.157 Å and c = 7.743 Å (Schmid and Schnick, Acta Crystallographica C, 2004; COD 2014187). The relaxed volume is 2.0% smaller. In the measured cell, the relaxed fractional coordinates put every atom within 0.02 Å of its measured place."], "notes_on_the_results": {"notes": ["Relaxed RbBO₂: space group R-3c, 24 atoms in the primitive cell, 15.79 Å³ per atom, 3.37 g/cm³", "Neighbours: Rb has 7 O (4 at 2.89, 2 at 2.94 and 1 at 3.02 Å). B has 3 O (1 at 1.32 and 2 at 1.42 Å). O1 has 1 B at 1.32 Å and 5 Rb (2 at 2.89, 2 at 2.94 and 1 at 3.02 Å). O2 has 2 B at 1.42 Å (124° apart) and 2 Rb at 2.89 Å. The shortest Rb–B distance is 3.23 Å and Rb–Rb 3.49 Å.", "Formation energy: −2.413 eV per atom, from bcc Rb (space group Im-3m), α-rhombohedral B (space group R-3m) and O₂ molecules.", "Magnetism: no moments survive from a start with parallel spins.", "Band gap (vdW-DF3-opt2): 3.95 eV, direct, at Γ."]}, "run_times": {"this_calculation": ["The learned potential PET-MAD, first guess at the structure, which DFT may not use (24 atoms): 9 s on 4 vCPUs (AMD EPYC).", "VASP, vdW-DF3-opt2 single point, 2 runs (24 atoms): 85 s (3×3×3 k-mesh, spin-polarised, light settings) and 1.8 min (4×4×4 k-mesh) on 32 vCPUs.", "The learned potential PET-OMat, finite-difference Hessian to precondition DFT's relaxation (24 atoms): 10 s on 4 vCPUs (Intel Xeon).", "VASP, vdW-DF3-opt2 relaxation (24 atoms, 3×3×3 k-mesh, 4 steps): 2.9 min on 32 vCPUs (AMD EPYC).", "VASP, vdW-DF3-opt2 single point with band energies (24 atoms, 3×3×3 k-mesh, bands at 47 k-points): 2.6 min on 32 vCPUs (Intel Xeon).", "Together these used 4.7 vCPU-hours."]}}